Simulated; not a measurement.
{"formula": "Ba3TeO6", "space_group": "R-3", "property": "electric field gradients and quadrupole couplings", "method": {"name": "r²SCAN", "program": "dft", "known_error": "In our tests on 74 crystals, 83 quadrupole couplings of various elements lay typically 10% from the measured ones, and within 25% four times in five, though small ones can be far off."}, "notes": ["The gradients are for atoms at rest. Vzz is the tensor's principal value of largest size. A coupling is the size of eQVzz/h, for the isotope's tabulated quadrupole moment Q (Stone, IAEA, INDC(NDS)-0833, 2021). A site's number counts its element's sites in the structure's order.", "Spin–orbit coupling is left out, which can move the gradients at and beside Te. In our tests it moved some heavy elements' by next to nothing, and Bi's in Bi₂Se₃ by over half.", "The remaining notes are on the crystal's structure and ground state.", "The gap in r²SCAN is typically 20 to 30% too narrow, by our tests."], "caution": "The crystal's structure or ground state is in some doubt; see the notes after the results.", "structure": {"cell": {"a": 10.361, "c": 12.096}, "sites": [["Ba", "18f", 0.0352, 0.2686, 0.211], ["Te", "3a", 0, 0, 0], ["Te", "3b", 0, 0, 0.5], ["O", "18f", 0.0237, 0.1635, 0.9062], ["O", "18f", 0.0223, 0.1671, 0.4102]], "relaxed_in": "r²SCAN", "starting_structure": "a calculated one from the Alexandria database"}, "values": {"sites": {"Ba": {"Vzz_1e21_V_per_m2": 7.89, "asymmetry": 0.6, "isotope": "137Ba", "quadrupole_coupling_size_MHz": 45.0, "highest_NQR_line_MHz": 23.9}, "Te1": {"Vzz_1e21_V_per_m2": -0.51, "asymmetry": 0.0}, "Te2": {"Vzz_1e21_V_per_m2": 2.16, "asymmetry": 0.0}, "O1": {"Vzz_1e21_V_per_m2": 10.8, "asymmetry": 0.03, "Vzz_axis": "towards a neighbouring Te", "isotope": "17O", "quadrupole_coupling_size_MHz": 6.7, "highest_NQR_line_MHz": 2.01}, "O2": {"Vzz_1e21_V_per_m2": 11.0, "asymmetry": 0.03, "Vzz_axis": "towards a neighbouring Te", "isotope": "17O", "quadrupole_coupling_size_MHz": 6.81, "highest_NQR_line_MHz": 2.04}}}, "ground_state": {"method": "r²SCAN", "program": "dft", "energy_above_hull_meV_per_atom": 82, "magnetic_order": "none"}, "notes_on_the_results": {"notes": ["By Löwdin's projections, O1's p orbital along the axis of Vzz holds 1.49 electrons, and the two across it 1.78 each on average; O2's p orbital along the axis of Vzz holds 1.49 electrons, and the two across it 1.78 each on average. These counts move charge from anions to cations, so they compare only between sites with like neighbours, and to about 0.03 electron. In our tests such counts followed large changes of a gradient, but not always those of about 10%.", "The remaining notes are on the crystal's structure and ground state.", "The crystal lies 82 meV per atom above another structure of this formula, one built by analogy with a form of Sr₃TeO₆, in space group P-1."]}, "run_times": {"this_property": ["r²SCAN single point with electric field gradients (20 atoms, 108 k-points): 8 s on 16 vCPUs (AMD EPYC).", "r²SCAN single point (20 atoms, 108 k-points): 7 s on 16 vCPUs (AMD EPYC).", "Together these used 4.0 vCPU-minutes."]}}